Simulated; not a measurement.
{"formula": "Hf4NS5", "space_group": "C2/m", "property": "electric field gradients and quadrupole couplings", "method": {"name": "r²SCAN", "program": "dft", "known_error": "In our tests on 74 crystals, 83 quadrupole couplings of various elements lay typically 10% from the measured ones, and within 25% four times in five, though small ones can be far off."}, "notes": ["The gradients are for atoms at rest. Vzz is the tensor's principal value of largest size. A coupling is the size of eQVzz/h, for the isotope's tabulated quadrupole moment Q (Stone, IAEA, INDC(NDS)-0833, 2021). A site's number counts its element's sites in the structure's order.", "Spin–orbit coupling is left out, which can move the gradients at and beside Hf. In our tests it moved some heavy elements' by next to nothing, and Bi's in Bi₂Se₃ by over half."], "structure": {"cell": {"a": 15.446, "b": 3.487, "c": 7.037, "beta": 102.9}, "sites": [["Hf", "4i", 0.1503, 0, 0.0786], ["Hf", "4i", 0.4994, 0, 0.2242], ["N", "2a", 0, 0, 0], ["S", "2c", 0, 0, 0.5], ["S", "4i", 0.3299, 0, 0.173], ["S", "4i", 0.3357, 0, 0.6641]], "relaxed_in": "r²SCAN", "starting_structure": "a calculated one from the Alexandria database"}, "values": {"sites": {"Hf1": {"Vzz_1e21_V_per_m2": 17.2, "asymmetry": 0.19, "isotope": "177Hf", "quadrupole_coupling_size_MHz": 1403, "highest_NQR_line_MHz": 300}, "Hf2": {"Vzz_1e21_V_per_m2": -15.2, "asymmetry": 0.21, "isotope": "177Hf", "quadrupole_coupling_size_MHz": 1236, "highest_NQR_line_MHz": 264}, "N": {"Vzz_1e21_V_per_m2": -1.08, "asymmetry": 0.45, "Vzz_axis": "towards a neighbouring Hf", "isotope": "14N", "quadrupole_coupling_size_MHz": 0.533, "highest_NQR_line_MHz": 0.459}, "S1": {"Vzz_1e21_V_per_m2": -8.53, "asymmetry": 0.36, "isotope": "33S", "quadrupole_coupling_size_MHz": 14.3, "highest_NQR_line_MHz": 7.31}, "S2": {"Vzz_1e21_V_per_m2": 2.82, "asymmetry": 0.27, "isotope": "33S", "quadrupole_coupling_size_MHz": 4.72, "highest_NQR_line_MHz": 2.39}, "S3": {"Vzz_1e21_V_per_m2": 0.81, "asymmetry": 0.14, "isotope": "33S", "quadrupole_coupling_size_MHz": 1.36, "highest_NQR_line_MHz": 0.684}}}, "ground_state": {"method": "r²SCAN", "program": "dft", "energy_above_hull_meV_per_atom": 89, "magnetic_order": "none"}, "notes_on_the_results": {"notes": ["By Löwdin's projections, N's p orbital along the axis of Vzz holds 1.42 electrons, and the two across it 1.39 each on average. These counts move charge from anions to cations, so they compare only between sites with like neighbours, and to about 0.03 electron. In our tests an imbalance of under 0.2 electron followed the gradient poorly.", "At Hf1, Hf2, S1, S2 and S3, a coarser mesh of k-points may change the gradient by up to a quarter, or by 0.04 × 10²¹ V/m² where it is small."]}, "run_times": {"this_property": ["r²SCAN single point with electric field gradients, 2 runs (10 atoms): 21 s (972 k-points) and 39 s (2,304 k-points) on 16 vCPUs (AMD EPYC).", "r²SCAN single point (10 atoms, 576 k-points): 11 s on 16 vCPUs (AMD EPYC).", "Together these used 19 vCPU-minutes."]}}